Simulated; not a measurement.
{"formula": "AgAuTe4", "space_group": "P2/c", "property": "the elastic constants, and the bulk, shear and Young's moduli, in a hybrid", "method": {"name": "small strains in a hybrid, starting from the crystal as relaxed in r²SCANh", "program": "dft", "run_in": "r²SCANh", "as_run": ["The DFT code strained the relaxed crystal in r²SCANh. Its stresses are corrected for a coarse k-mesh by runs of r²SCAN. r²SCAN has next to no gap there, so that correction is rough. With unscreened exchange a metal's shear constants may be further off."], "by_quantity": ["bulk modulus: r²SCANh, Hill's mean"], "in_general": "The crystal is strained slightly along each independent direction, in the hybrid that relaxed it and its own magnetic order. Each cell's atoms are relaxed on a coarse k-mesh, and r²SCAN's change of stress on a fine one corrects for that, except in a magnetic or correlated insulator, or where a strain nearly closes r²SCAN's gap. The moduli are Hill's means at 0 K. The DFT code relaxes the crystal and each strained cell's atoms, and gives the stresses. Our own scripts combine them and fit the constants.", "caveats": ["Those differ slightly, which adds to the error of any difference between the runs, and can by itself fail a check."]}, "caution": "Some of these results are doubtful; see the notes after them.", "values": {"bulk_modulus_in_GPa": 32, "shear_modulus_in_GPa": 19, "Young's_modulus_in_GPa": 47}, "structure": {"cell": {"a": 9.001, "b": 4.648, "c": 10.195, "beta": 123.81}, "sites": [["Ag", "2e", 0, 0.0378, 0.25], ["Au", "2b", 0.5, 0.5, 0], ["Te", "4g", 0.2088, 0.4614, 0.2061], ["Te", "4g", 0.305, 0.1161, 0.0417]], "relaxed_in": "r²SCANh", "starting_structure": "a measured one from the Crystallography Open Database"}, "notes_on_the_results": {"notes": ["The DFT code strained the relaxed crystal in r²SCANh. Its stresses are corrected for a coarse k-mesh by runs of r²SCAN. r²SCAN has next to no gap there, so that correction is rough. With unscreened exchange a metal's shear constants may be further off.", "Elastic constants in GPa (atoms relaxed under strains of about 2%, x along a and y in the plane of a and b): C₁₁ = 61.3, C₁₂ = 23.3, C₁₃ = 23.0, C₂₂ = 35.8, C₂₃ = 18.8, C₃₃ = 78.7, C₄₄ = 15.5, C₅₅ = 25.7, C₆₆ = 24.0, C₁₅ = −3.7, C₂₅ = −4.7, C₃₅ = 5.7, C₄₆ = −5.2.", "A polycrystal, by Hill's mean: bulk modulus 32.0 GPa, shear modulus 18.8 GPa, Young's modulus 47.2 GPa, Poisson's ratio 0.25.", "A strain moves atoms by up to 0.06 Å, so a constant may depend on the strain's size.", "With 30 k-points on the coarse mesh in place of 16, the bulk and shear moduli are 32.1 and 18.8 GPa, and single strains' stiffnesses move by up to 2%.", "Held at the hybrid's lattice and not its own, and with its atoms relaxed, r²SCAN gives a bulk modulus of 30.5 GPa and a shear modulus of 18.1 GPa."], "on_the_method": {"caveats": ["With 30 k-points on the coarse mesh in place of 16, the bulk and shear moduli are 32.1 and 18.8 GPa, and single strains' stiffnesses move by up to 2%."]}}, "run_times": {"this_calculation": ["r²SCAN relaxation in a fixed cell for the elastic constants, 9 runs (12 atoms, 637 k-points): from 2.4 min (6 steps) to 13 min (7 steps) on 16 vCPUs, summing to 55 min.", "r²SCANh relaxation in a fixed cell for the elastic constants, 8 runs (12 atoms, 16 k-points): from 28 s to 77 s (both of those: 5 steps) on 16 vCPUs, summing to 6.1 min.", "r²SCAN single point for the elastic constants, 16 runs (12 atoms): from 7 s (16 k-points) to 14 s (30 k-points) on 4 vCPUs (AMD EPYC), summing to 2.8 min.", "r²SCAN single point for the elastic constants, 8 runs (12 atoms, 637 k-points): 27 s to 2.1 min each on 16 vCPUs, summing to 8.4 min.", "r²SCANh single point for the elastic constants, 8 runs (12 atoms, 30 k-points): 24 to 87 s each on 16 vCPUs, summing to 6.8 min.", "Together these used 21 vCPU-hours."]}}